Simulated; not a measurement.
{"formula": "MnTi2S4", "space_group": "R3m", "property": "plasma frequency and Fermi velocity", "method": {"name": "r²SCAN", "program": "The DFT code and BoltzTraP2 26.3.1", "known_error": "In our tests on 28 metals, its plasma frequencies missed the measured ones by 13% in the median and were mostly too high, most of all in the magnets Fe and FeSn, at 1.7 and 2.6 times the measured."}, "notes": ["BoltzTraP2 interpolated the bands from 132 irreducible k-points. The sums over the Fermi surface are at 300 K, without spin–orbit coupling. The plasma frequency is Drude's, unscreened. All electrons are taken to have one mean free path λ, which isn't calculated. Correlations that make electrons heavier are left out.", "These are the figures of the magnetic order that is given, and can change much with that order.", "The remaining notes are on the crystal's structure and ground state.", "Without a U, r²SCAN can turn an insulating sulfide or selenide with moments into a metal, as r²SCAN did GaV₄S₈ in our tests, though most such metals had no gap in HSE06 either.", "r²SCAN can give a metal moments that are too large, or that the real one lacks, and can choose the wrong order."], "caution": "Some of these results are doubtful; see the notes after them.", "structure": {"cell": {"a": 7.268, "c": 17.631}, "sites": [["Mn", "3a", 0, 0, 0], ["Mn", "3a", 0, 0, 0.2464], ["Ti", "3a", 0, 0, 0.6076], ["Ti", "9b", 0.1672, 0.8328, 0.4542], ["S", "3a", 0, 0, 0.3791], ["S", "3a", 0, 0, 0.8642], ["S", "9b", 0.1524, 0.8476, 0.7032], ["S", "9b", 0.1734, 0.8266, 0.1987]], "relaxed_in": "r²SCAN", "starting_structure": "a calculated one from the Alexandria database"}, "values": {"plasma_frequency_eV": 1.19, "rms_fermi_velocity_1e5_m_per_s": 2.0, "resistivity_times_mean_free_path_1e-16_ohm_m2": 70.9, "lowest_plasma_frequency_eV": 0.18, "highest_plasma_frequency_eV": 1.45, "resistivity_times_mean_free_path_along_best_axis_1e-16_ohm_m2": 47.8, "resistivity_times_mean_free_path_along_worst_axis_1e-16_ohm_m2": null}, "ground_state": {"method": "r²SCAN", "program": "dft", "energy_above_hull_meV_per_atom": 39, "magnetic_order": "antiferromagnetic", "kind_of_order_is_decided_in_this_method": false}, "notes_on_the_results": {"notes": ["The plasma frequency is 1.45 eV in the ab plane and 0.18 along c, with a root mean square of 1.19. On their own k-mesh, these sums have 0.26 states per eV and atom at the Fermi level.", "The resistivity times λ is 47.8 × 10⁻¹⁶ Ω m² in the ab plane and 2300 along c, with a harmonic mean of 70.9. A product of over 999 isn't given as a value, since it is only rough, and the k-mesh's noise can make it far too low.", "A plasma frequency under 0.2 eV may be mostly the k-mesh's noise.", "The remaining notes are on the crystal's structure and ground state.", "The crystal's relaxation began in space group Fd-3m with 14 atoms in the primitive cell, and didn't keep that symmetry.", "Another structure of this formula, one built by analogy in space group C2/m, lies 34 meV per atom below the crystal.", "The magnetic order is undecided, since the lowest states are too close to rank with confidence.", "Against the structure on which the magnetic orders were first compared, the lowest one's relaxation strains the crystal by up to 1.0% and shifts atoms by up to 0.20 Å."]}, "run_times": {"this_property": ["r²SCAN single point with band energies, 5 runs (28 atoms, 256 k-points, spin-polarised): from 65 s (bands at 28 k-points) to 7.6 min (bands at 320 k-points) on 16 vCPUs (Intel Xeon), summing to 21 min.", "BoltzTraP2, band interpolation and Boltzmann transport, 3 runs (28 atoms, 18 bands): from 3 s (28 irreducible k-points) to 3 s (132 irreducible k-points) on 4 vCPUs (AMD EPYC), summing to 9 s.", "Together these used 5.6 vCPU-hours."]}}